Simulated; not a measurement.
{"formula": "LaCe3Ac4N8", "space_group": "R-3m", "property": "magnetic ground state among collinear orders", "method": {"name": "r²SCAN", "program": "dft", "known_error": "On compounds of Ce, Yb and the actinides in our tests, it told rightly whether a magnet has a net moment or is an antiferromagnet in 29 of 41, and gave moments to 30 of 43 that have no magnetic order."}, "notes": ["The moments are spins alone, and a site's is that within a sphere whose radius is about 0.4 of its atom's shortest bond.", "A label such as N1 counts that element's sites, in the structure's order.", "The values with spin–orbit coupling rest on a further run, with no atom moved and the spins started along c. All the others leave it out.", "The polarisation is averaged over about 0.1 eV.", "r²SCAN leaves the 4f electron of trivalent Ce at the Fermi level, which can make an insulator a metal. A partly filled 4f shell has several states in r²SCAN, and a calculation can end in one that is up to 0.1 eV per atom above the lowest.", "r²SCAN can give a metal moments that are too large, or that the real one lacks, and can choose the wrong order.", "The moment on Ce is the spin alone, without the orbital moment, which opposes the spin and is usually larger."], "caution": "Some of these results are doubtful; see the notes after them.", "structure": {"cell": {"a": 7.501, "c": 18.507}, "sites": [["La", "3a", 0, 0, 0], ["Ce", "9e", 0.5, 0, 0], ["Ac", "3b", 0, 0, 0.5], ["Ac", "9d", 0.5, 0, 0.5], ["N", "6c", 0, 0, 0.2582], ["N", "18h", 0.1623, 0.8377, 0.591]], "relaxed_in": "r²SCAN", "starting_structure": "a calculated one from the Alexandria database"}, "values": {"magnetic_order": "ferromagnetic", "kind_of_order_is_decided_in_this_method": false, "net_moment_μB_per_formula_unit": 1.86, "magnetisation_T": 0.072, "site_moments_μB": {"Ce": 0.54, "N1": -0.03}, "spin_polarisation_at_fermi_level_percent": 73, "with_spin_orbit": {"sizes_of_spin_moments_μB": {"Ce": 0.52}, "net_spin_moment_μB_per_formula_unit": 1.94}, "without_it_on_the_same_k_points": {"sizes_of_spin_moments_μB": {"Ce": 0.54}, "net_spin_moment_μB_per_formula_unit": 1.97}, "list_of_orders": [{"order": "parallel spins", "energy_meV_per_magnetic_atom": 0}, {"order": "spins opposed in none of the Ce–Ce pairs at 3.75 Å, none at 6.50 Å and all at 6.54 Å", "energy_meV_per_magnetic_atom": 2.1}, {"order": "spins opposed in 1/3 of the Ce–Ce pairs at 3.75 Å, 2/3 at 6.50 Å and 1/3 at 6.54 Å", "energy_meV_per_magnetic_atom": 5.7}, {"order": "spins opposed in 2/3 of the Ce–Ce pairs at 3.75 Å, 1/3 at 6.50 Å and 2/3 at 6.54 Å", "energy_meV_per_magnetic_atom": 11.2}]}, "ground_state": {"method": "r²SCAN", "program": "dft", "energy_above_hull_meV_per_atom": 33}, "notes_on_the_results": {"notes": ["By their coarse meshes of k-points, the list's energies can be several meV off.", "The magnetic order is undecided, since the lowest states are too close to rank with confidence. One of them has opposed spins and no net moment, and the values are for another.", "This is the lowest state found from eight collinear starts. The list's distances and energies, per Ce, are from rougher runs with fewer k-points, on the structure relaxed from parallel spins. With the full k-points, and relaxed only where that promised a gain, the best other state lies 0.6 meV per Ce higher. The list leaves out further states, from +13.0 up."]}}